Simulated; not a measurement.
{"formula": "Sc3B5O12", "space_group": "Pmna", "property": "band gap under pressure", "method": {"name": "r²SCAN, from cells of slightly less and more volume with the shape and atoms relaxed, at 0 K", "program": "dft", "known_error": "In our tests of r²SCAN on nine mostly stiff crystals without moments, the gap's dE/d ln V was on average 1.0 eV from the measured one and its dE/dP 7 meV per GPa, though a soft crystal's error per GPa can be many times that."}, "notes": ["The remaining notes are on the crystal's structure and ground state.", "The gap in r²SCAN is typically 20 to 30% too narrow, by our tests."], "structure": {"cell": {"a": 12.436, "b": 4.433, "c": 12.22}, "sites": [["Sc", "4e", 0.1299, 0, 0], ["Sc", "8i", 0.1358, 0.0135, 0.3047], ["B", "4f", 0.3375, 0.5, 0], ["B", "4h", 0, 0.4613, 0.369], ["B", "4h", 0, 0.4677, 0.1456], ["B", "8i", 0.2022, 0.4572, 0.8502], ["O", "4g", 0.25, 0.6794, 0.25], ["O", "4h", 0, 0.2247, 0.6451], ["O", "4h", 0, 0.2385, 0.0639], ["O", "4h", 0, 0.3002, 0.2573], ["O", "8i", 0.0944, 0.3283, 0.8579], ["O", "8i", 0.0967, 0.3347, 0.4219], ["O", "8i", 0.2038, 0.2213, 0.1531], ["O", "8i", 0.2332, 0.2963, 0.5625]], "relaxed_in": "r²SCAN", "starting_structure": "a calculated one from the Materials Project"}, "values": {"gap_slope_with_pressure_meV_per_GPa": 5.1, "gap_slope_with_log_volume_eV": -1.08, "least_direct_gap_slope_with_log_volume_eV": -1.2, "hydrostatic_bulk_modulus_GPa": 211}, "ground_state": {"method": "r²SCAN", "program": "dft", "energy_above_hull_meV_per_atom": 0, "band_gap_eV": 4.58, "magnetic_order": "none"}, "notes_on_the_results": {"notes": ["With 2% less and more volume (steps of 0.02 in ln V), and the shape and atoms relaxed, the pressure changes by +4.41 and −4.04 GPa, which is a bulk modulus of 211 GPa. Each 1% of volume changes a by 0.23%, b by 0.40% and c by 0.37%.", "The r²SCAN gap changes by +22 meV when squeezed and by −21 meV when stretched, so dE/d ln V is −1.08 eV and dE/dP is 5.1 meV per GPa.", "The least direct gap changes by +25 meV when squeezed and by −23 meV when stretched, so its dE/d ln V is −1.20 eV and its dE/dP is 5.7 meV per GPa."]}, "run_times": {"this_property": ["r²SCAN relaxation in a fixed cell, 6 runs (80 atoms, 81 k-points): from 46 s (2 steps) to 88 s (5 steps) on 16 vCPUs (Intel Xeon), summing to 7.2 min.", "r²SCAN single point with band energies, 3 runs (80 atoms, bands at 15 k-points): from 23 s (12 k-points) to 35 s (20 k-points) on 16 vCPUs (Intel Xeon), summing to 83 s.", "Together these used 2.3 vCPU-hours."]}}